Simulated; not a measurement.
{"material": "amorphous Mo₇₂Ti₁₆Y₁₂", "nominal_atomic_percent": {"Mo": 72.0, "Ti": 16.0, "Y": 12.0}, "how_its_cells_were_made": "The learned potential PET-MAD-S 1.6 cooled 6 melts of about 100 atoms (starting temperature 1900 to 2200 K) at 15 to 18 K/ps, with its pressure corrected to DFT's, to 45% of their starting temperature, and then to 300 K in a few ps. VASP, in r²SCAN at one k-point, without spin, then relaxed each glass's atoms and volume at 0 K. So fast a quench leaves more disorder than a real glass has, and the composition may really crystallise or unmix.", "cell": "Number 4 of 6. One cell's values scatter about the glass's.", "atoms_in_the_cell": {"Mo": 72, "Ti": 16, "Y": 12}, "structure": {"method": "A learned potential's quench, relaxed in r²SCAN by VASP.", "cubic_cell_side_angstrom": 12.131, "positions_angstrom": {"Mo": [[5.22, 2.48, 0.41], [9.12, 3.58, 3.04], [11.06, 1.82, 8.82], [8.99, 11.95, 0.24], [1.47, 0.27, 3.69], [2.43, 1.92, 11.86], [4.13, 7.06, 9.73], [3.82, 9.47, 11.69], [2.33, 11.75, 10.47], [3.57, 11.01, 2.75], [9.44, 2.02, 10.86], [1.65, 7.65, 5.57], [8.53, 0.66, 2.86], [2.43, 6.42, 7.88], [5.45, 7.31, 0.28], [10.79, 9.6, 0.56], [6.53, 10.29, 12.02], [9.24, 4.7, 11.96], [3.69, 8.5, 4.03], [4.32, 12.06, 0.1], [11.74, 11.16, 5.55], [11.41, 8.61, 5.46], [5.92, 7.71, 4.9], [8.76, 7.6, 9.21], [4.7, 4.77, 11.53], [4.75, 3.47, 4.87], [7.88, 4.77, 8.03], [10.61, 1.26, 4.13], [0.77, 1.87, 1.84], [7.17, 4.93, 3.75], [3.08, 0.02, 8.03], [2.37, 3.51, 4.13], [8.26, 10.01, 1.79], [1.97, 10.78, 5.68], [10.16, 9.62, 7.74], [6.89, 5.01, 0.96], [1.11, 4.92, 5.83], [6.26, 2.65, 2.89], [4.9, 10.91, 9.71], [2.56, 9.3, 9.42], [1.57, 1.92, 9.23], [0.89, 9.05, 7.57], [6.27, 0.17, 1.64], [2.86, 8.27, 1.64], [8.89, 9.84, 10.78], [7.01, 5.93, 10.34], [12.07, 2.92, 11.24], [11.51, 4.62, 1.39], [11.48, 6.33, 4.21], [8.18, 2.0, 8.45], [7.29, 7.52, 2.76], [5.58, 2.59, 7.72], [2.73, 6.43, 0.03], [5.95, 0.29, 7.91], [0.5, 4.08, 8.49], [9.41, 6.0, 2.21], [6.88, 3.34, 10.43], [10.5, 7.27, 11.12], [11.49, 9.43, 9.8], [5.5, 9.18, 2.08], [9.71, 11.84, 9.47], [0.05, 5.32, 11.08], [4.27, 2.02, 9.9], [1.98, 4.16, 1.09], [1.72, 11.47, 1.05], [10.5, 2.15, 1.25], [6.19, 4.97, 6.19], [1.07, 9.34, 11.82], [9.8, 4.39, 9.55], [10.09, 8.25, 2.8], [5.01, 4.85, 8.72], [7.89, 2.37, 0.8]], "Ti": [[3.11, 3.59, 7.27], [11.08, 11.68, 2.19], [3.81, 6.07, 5.77], [11.93, 3.67, 3.69], [6.29, 7.1, 7.73], [1.15, 7.25, 9.98], [6.83, 0.62, 10.71], [1.68, 6.13, 3.17], [0.29, 11.57, 8.42], [6.33, 8.5, 10.13], [2.56, 4.46, 10.15], [8.17, 7.69, 0.2], [9.8, 0.35, 6.88], [11.85, 0.22, 11.39], [0.04, 7.14, 1.14], [3.54, 1.71, 2.41]], "Y": [[4.25, 9.29, 7.02], [7.46, 10.16, 7.77], [11.22, 6.54, 7.82], [0.71, 9.38, 3.12], [9.12, 10.37, 4.64], [4.02, 0.86, 5.4], [0.76, 1.73, 6.25], [4.5, 5.55, 2.61], [8.7, 7.02, 5.61], [7.5, 1.91, 5.43], [6.06, 10.8, 4.42], [10.1, 3.71, 6.26]]}}, "density": {"method": "The volume that VASP's r²SCAN gave after the learned potential's quench.", "known_error": "Against 31 measured amorphous metals it was 3% high on average, and its root-mean-square error in a change was 9%.", "g_per_cm3": 8.13}, "resistivity": {"method": "Calculated by the Kubo–Greenwood formula, in r²SCAN without spin, by our plane-wave PAW DFT code, at 500 eV on a shifted 3×3×3 mesh. The formula's delta function is broadened to a half-width of 0.1 eV at 1/e of its height. The conductivity is averaged over the axes. The structure is VASP's relaxed one, with no thermal motion, so the temperature enters only by the Fermi function. Spin–orbit coupling, localisation beyond the cell, and a real sample's impurities, voids and surfaces are left out.", "known_error": "It narrowly missed our bar on 93 measured amorphous metals with under 40% of Mn, Fe and Co. It was about 10% low on average, and the root-mean-square error of the logarithm was 26% (32% among films), against 53% for one constant. By a split made afterwards, the 71 that are based on transition metals give 21% against 28%, with 83% of clearly different pairs in the right order, where our bar is 85%. All ten that measure over 300 µΩ cm came out at 0.4 to 0.7 of that. Only one of the 93 held nitrogen, and none was a boride or phosphide of an early transition metal.", "cautions": ["Some of these results are doubtful; see the notes after them."], "at_300_k_microohm_cm": 130.0, "at_other_broadenings_microohm_cm": {"0.05 eV": 130.0, "0.2 eV": 125.0, "0.4 eV": 122.0}, "notes_on_the_results": {"cautions": ["In this cell, the program found no broadening at which the conductivity is level at 300 K.", "Among the checked alloys that were calculated at 100 to 200 µΩ cm, one constant did as well as this method (22%), so a small difference from another such alloy may not be real."]}}, "density_of_states": {"method": "Our sums over the same levels, in r²SCAN without spin, by our plane-wave PAW DFT code, each broadened by exp(−x²/s²) with s = 0.15 eV, and counting both spins.", "known_error": "It wasn't checked against measurements. A measured Sommerfeld coefficient is larger than the bare one, by the electrons' coupling to vibrations and spins.", "at_the_fermi_level_per_ev_and_atom": 0.92}, "run_times": ["r²SCAN ground state and Kubo–Greenwood sums in our DFT code (100 atoms): 349 s on 16 vCPUs (AMD EPYC)."]}